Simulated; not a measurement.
{"formula": "BiSbTe3", "space_group": "R3m", "property": "second-order optical susceptibility", "method": {"name": "r²SCAN perturbation theory to third order, for the electrons at low frequency with the ions held, on the structure from r²SCAN+rVV10", "program": "The DFT code, with our own scripts for the figures over directions", "known_error": "The error of these figures isn't known, since our tests against measurement counted no such run."}, "notes": ["The response has local fields but no excitons, and keeps r²SCAN's own gap, which is about 0.5 eV on its k-mesh, though a mesh can miss the band edges.", "Where a cation has a lone pair, as Pb, Bi and Sn can, r²SCAN can greatly overstate the polar distortion, as it did in PbTiO₃ and Sn₂P₂S₆.", "The remaining notes are on the crystal's structure and ground state.", "Without spin–orbit coupling, the gap in r²SCAN+rVV10 of a compound of Pb, Bi or Po can be far wider than the real one, as it is in PbTe and Bi₂Te₃.", "With spin–orbit coupling a gap in r²SCAN+rVV10 is usually too narrow, so it needn't be nearer the real one than the gap without."], "caution": "Some of these results are doubtful; see the notes after them.", "values": {"powder_d_pm_per_V": null, "largest_d_with_pump_and_harmonic_polarised_alike_pm_per_V": null}, "structure": {"cell": {"a": 4.338, "c": 31.257}, "sites": [["Bi", "3a", 0, 0, 0], ["Sb", "3a", 0, 0, 0.2046], ["Te", "3a", 0, 0, 0.3893], ["Te", "3a", 0, 0, 0.6006], ["Te", "3a", 0, 0, 0.8181]], "relaxed_in": "r²SCAN+rVV10", "starting_structure": "a calculated one from the Materials Project"}, "ground_state": {"method": "r²SCAN+rVV10", "program": "dft", "energy_above_hull_meV_per_atom": 2, "magnetic_order": "none"}, "notes_on_the_results": {"notes": ["This run failed a check, so its figures are only in these notes, as calculated, and aren't given as values. In r²SCAN+rVV10 the least direct gap is only 0.49 eV, which is too small for us to rely on a response of third order.", "d = χ⁽²⁾/2 in pm/V, with x along a and z along c: d₂₂ = +145, d₃₁ = +105, d₃₃ = −14.2, and symmetry gives the rest.", "Kurtz and Perry's root mean square over orientations, as for a powder, is 143 pm/V. With the pump and its harmonic polarised alike, d reaches 217 pm/V, at θ = 67° from z and φ = −30° from x.", "The electrons' refractive index at low frequency is 5.806 for light polarised across c and 4.572 along it. Miller's ratio, the powder's d over the cube of the mean susceptibility of 28.4, is 0.006 pm/V.", "The k-points, the basis and the real-space grids leave an error of up to about 13% of the largest entry of χ⁽²⁾. That is the program's own bound, whose part from the k-points was 2 to 25 times the true error in our tests.", "Spin–orbit coupling, which this response leaves out, closes the crystal's calculated gap, and if it closes the real one these values don't hold."]}, "run_times": {"this_property": ["r²SCAN DFPT Raman tensors and χ⁽²⁾ with their ground state, 2 runs (5 atoms): 53 min (7×7×7 k-mesh, 16×16×16 k-mesh for the field's response in a reduced basis) and 2.0 h (64 k-points, 2,560-point k-mesh for the field's response in a reduced basis) on 32 vCPUs (AMD EPYC)."]}}